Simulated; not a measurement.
{"formula": "TaFeGe", "space_group": "Pnma", "property": "Bader charges", "method": {"name": "r²SCAN, with Bader's analysis of the density", "program": "our DFT code", "known_error": "In our tests on over 100 crystals, our DFT code's and VASP's mean charges of an element differed by 0.01 e in the median, and by about 0.3 e at most, in perchlorates, where our DFT code's match a calculation with all the electrons."}, "notes": ["A Bader charge is not an oxidation state: in a salt it's usually smaller, and in an alloy it also counts how the atoms share the space.", "Our own script averages the atoms' charges, and gives any maximum of the density on a bond between two like atoms of a non-metal or metalloid to those atoms.", "Electrons between the atoms, as in an electride, count as an atom's unless the density has a maximum there.", "The values leave out spin–orbit coupling.", "The remaining notes are on the crystal's structure and ground state.", "r²SCAN can give a metal moments that are too large, or that the real one lacks, and can choose the wrong order."], "structure": {"cell": {"a": 6.414, "b": 3.564, "c": 7.627}, "sites": [["Ta", "4c", 0.0378, 0.25, 0.1627], ["Fe", "4c", 0.1351, 0.25, 0.5616], ["Ge", "4c", 0.2634, 0.25, 0.8643]], "relaxed_in": "r²SCAN", "starting_structure": "a calculated one from the Materials Project"}, "values": {"mean_charges_e": {"Ta": 1.06, "Fe": 0.05, "Ge": -1.11}, "mean_basin_volumes_Å3": {"Ta": 14.9, "Fe": 12.1, "Ge": 16.6}}, "ground_state": {"method": "r²SCAN", "program": "our DFT code", "energy_above_hull_meV_per_atom": 0, "magnetic_order": "antiferromagnetic"}, "run_times": {"this_property": ["Our DFT code, r²SCAN single point with Bader charges (12 atoms, 528 k-points, spin-polarised): 57 s on 16 vCPUs (AMD EPYC)."]}}